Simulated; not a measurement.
{"formula": "CeMgNi4", "space_group": "F-43m", "property": "optical response and colour of a metal", "method": {"name": "r²SCAN", "program": "dft", "known_error": "In our tests on 21 metals, its reflectance near 633 nm missed the measured one by 4 percentage points in the median, but by 19 to 28 in copper, TiN and AuAl₂, and in an earlier test by 38 in VN."}, "notes": ["The spectrum is that of independent particles, without local fields or spin–orbit coupling. The free electrons' damping isn't calculated, but taken as 0.1 eV. The transitions between bands are smeared by 0.1 eV, and their lifetimes, which would smooth peaks and dips, are left out.", "A reflectance is a flat surface's at normal incidence, and the colour is that of its mirror reflection in daylight. They and ε are means over polarisations. The film is free-standing and has that mean ε, and the sunlight is AM1.5G. The sphere is far smaller than the wavelength, and a value for a range is a mean over photon energy.", "Correlation, which makes the electrons of a narrow f band heavier, is left out, so the real plasma energies are probably lower. r²SCAN misplaces the f levels of Ce, so the transitions from or to them are unreliable.", "The remaining notes are on the crystal's structure and ground state.", "r²SCAN leaves the 4f electron of trivalent Ce at the Fermi level, which can make an insulator a metal. A partly filled 4f shell has several states in r²SCAN, and a calculation can end in one that is up to 0.1 eV per atom above the lowest."], "caution": "Some of these results are doubtful; see the notes after them.", "structure": {"cell": {"a": 6.962}, "sites": [["Ce", "4a", 0, 0, 0], ["Mg", "4c", 0.25, 0.25, 0.25], ["Ni", "16e", 0.6236, 0.6236, 0.6236]], "relaxed_in": "r²SCAN", "starting_structure": "a calculated one from the Materials Project"}, "values": {"unscreened_plasma_energy_of_free_electrons_eV": null, "lowest_plasmon_eV": null, "interband_onset_eV": null, "reflectance_percent": {"450 nm": 52, "550 nm": 63, "633 nm": 61, "650 nm": 61}, "permittivity_at_633_nm": {"ε1": -4.1, "ε2": 27}, "interband_ε2": {"0.5 eV": 94, "0.75 eV": 55, "1 eV": 49, "1.25 eV": 43, "1.5 eV": 42, "2 eV": 26, "3 eV": 13, "5 eV": 9.0}, "plasmonic_quality_−ε1/ε2_at_633_nm": 0.15, "colour_CIELAB": {"L*": 82, "a*": -3, "b*": 8, "C*": 9}, "sunlight_absorbed_by_an_opaque_piece_percent": 38, "daylight_through_a_10_nm_film_percent": 19, "absorption_of_a_small_sphere_in_water_um2_per_um3": {"400 to 700 nm": 15, "700 to 1350 nm": 3.6}, "mean_interband_ε2_from_800_to_2500_nm": 54}, "ground_state": {"method": "r²SCAN", "program": "dft", "energy_above_hull_meV_per_atom": 0, "magnetic_order": "none"}, "notes_on_the_results": {"notes": ["In this method it is a semimetal, whose few free carriers depend on how the Fermi level is smeared. Their plasma energy comes out about 1.4 eV, which is too rough to count as a value, and the plasmon gets none either.", "The mean ε₂ of the transitions between bands is already over 1 at 0.3 eV, the lowest energy that is looked at, so no onset is given.", "The absorption of a small sphere of it in water has no strong, clear peak between 0.5 and 5 eV, but rises to 57 μm² per μm³ by 5 eV. The sphere's plasmon needs ε₁ near −3.5 and a small ε₂."]}, "run_times": {"this_property": ["r²SCAN single point with independent-particle optics (6 atoms, 9×9×9 k-mesh, 59 empty bands): 4.2 min on 4 vCPUs (AMD EPYC)."]}}